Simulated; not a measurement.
{"formula": "MgVRhIr", "space_group": "P4mm", "property": "surface energy and work function", "of": {"face": "(1 0 0)", "termination": "half a plane of RhIr, with MgV at 1.46 Å beneath it as cut"}, "method": {"name": "r²SCAN on a slab", "program": "dft", "known_error": "In our r²SCAN tests on four faces of Fe and Ni, work functions were 0.25 to 1.0 eV too low, and Fe's mean surface energy matched measurement; other magnets' are untested."}, "notes": ["The slab was started in the crystal's magnetic order, and no other was tried at the face.", "The surface stress is rough: in our test on one face of a metal, it went from 0.8 to 1.9 N/m with the mesh and the thickness.", "The moments are sizes, for each element's outermost atoms, however deep those lie. Each is within a sphere whose radius is about 0.4 of its atom's shortest bond, so a change in that bond at the face changes the value by that alone.", "The cut leaves half of one plane on each side, and a face that ends in a whole plane can have very different values.", "The slab is bare and stoichiometric. A learned potential (PET-OMat) chose its cut and starting positions, from which r²SCAN relaxed it. A reconstruction may have been missed, and no other thickness was tried.", "The values leave out spin–orbit coupling.", "The remaining notes are on the crystal's structure and ground state.", "r²SCAN can give a metal moments that are too large, or that the real one lacks, and can choose the wrong order."], "caution": "Some of these results are doubtful; see the notes after them.", "structure": {"cell": {"a": 2.915, "c": 6.735}, "sites": [["Mg", "1a", 0, 0, 0], ["V", "1a", 0, 0, 0.4986], ["Rh", "1b", 0.5, 0.5, 0.2663], ["Ir", "1b", 0.5, 0.5, 0.7283]], "relaxed_in": "r²SCAN", "starting_structure": "a calculated one from the Alexandria database", "slab": {"atoms": 32, "thickness_A": 11.7, "surface_cell": {"a": 2.92, "b": 13.47, "gamma": 90.0}}}, "values": {"surface_energy_J_per_m2": 2.29, "work_function_eV": 3.97, "tensile_surface_stress_averaged_over_directions_N_per_m": 1.3, "outer_atoms_move_out_from_slab_middle_A": {"Rh": -0.2, "Ir": -0.12}, "moment_within_spheres_of_topmost_atoms_μB": {"V": 0.1}, "their_moment_within_spheres_in_the_crystal_μB": {"V": 0.78}}, "ground_state": {"method": "r²SCAN", "program": "dft", "energy_above_hull_meV_per_atom": 35, "magnetic_order": "ferromagnetic", "kind_of_order_is_decided_in_this_method": false}, "notes_on_the_results": {"notes": ["Those differ slightly, which adds to the error of any difference between the runs, and can by itself fail a check.", "The final run, on a finer mesh than the relaxation's, leaves forces of up to 0.09 eV/Å, so the moves are rough.", "The cut breaks 10.2 Mg–Ir (2.76 Å), 10.2 Mg–Rh (2.73 Å), 10.2 V–Ir (2.58 Å), 10.2 V–Rh (2.59 Å), 5.1 Ir–Ir (2.92 Å), 5.1 Mg–Mg (2.92 Å), 5.1 Rh–Ir (3.11 Å), 5.1 Rh–Rh (2.92 Å) and 5.1 V–V (2.92 Å) bonds per nm², for the two new faces together.", "Another cut of this face gives 2.37 J/m², as the mean of its two sides.", "The remaining notes are on the crystal's structure and ground state.", "The magnetic order is undecided, since the lowest states are too close to rank with confidence."]}, "run_times": {"this_property": ["The learned potential PET-OMat, first guess at the structure, which DFT may not use (4 atoms): 10 s on 4 vCPUs (Intel Xeon).", "The learned potential PET-OMat, screening and relaxations of candidate slabs, 3 runs (at most 96 atoms): from 31 s (1 face) to 2.8 min (14 faces) on 16 vCPUs, summing to 4.0 min.", "r²SCAN relaxation in a fixed cell, 6 runs (spin-polarised, cell with vacuum): from 22 s (8 atoms, 169 k-points, 4 steps) to 4.4 min (32 atoms, 39 k-points, 6 steps) on 16 vCPUs, summing to 9.1 min.", "r²SCAN single point, 4 runs (spin-polarised): from 47 s (4 atoms, 3,610 k-points) to 2.3 min (4 atoms, 3,800 k-points) on 4 vCPUs (Intel Xeon), summing to 5.1 min.", "r²SCAN single point, 8 runs (spin-polarised): from 24 s (8 atoms, 1,900 k-points) to 2.8 min (32 atoms, 76 k-points, cell with vacuum) on 16 vCPUs (AMD EPYC), summing to 9.4 min.", "r²SCAN relaxation in a fixed cell, 2 runs (16 atoms, 78 k-points, spin-polarised, cell with vacuum, 4 steps): 5.4 to 6.0 min each on 16 vCPUs (AMD EPYC).", "Together these used 9.4 vCPU-hours.", "These runs were for 6 cuts of its faces together."]}}